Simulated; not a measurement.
{"formula": "Cr2O3", "space_group": "Pbcn", "property": "effective masses", "method": {"name": "r²SCAN+U without spin–orbit coupling or phonons, as the bare bands' conductivity masses, averaged over each edge's carriers at 300 K", "program": "The DFT code and BoltzTraP2 26.3.1"}, "notes": ["A carrier's mass is the harmonic mean over directions.", "The distance to the next band is the least at one k-point, among the states within 0.1 eV of the edge.", "The moments are held in their order, which a real crystal may have lost at 300 K. Another order, even of nearly the same energy, can halve or double a heavy mass.", "These masses can depend strongly on the U, and with the same U two codes differed by a quarter in one of our tests. Real carriers in such a crystal may hop as small polarons, which are left out.", "Coordinates of k are in the reciprocal axes of the conventional cell.", "The remaining notes are on the crystal's structure and ground state.", "In our tests on oxides, the gap in r²SCAN with a U missed measured ones by 0.5 eV on average, and was about as often too wide as too narrow.", "r²SCAN+U can choose the wrong magnetic order, or give one to a crystal that really has none."], "caution": "Some of these results are doubtful; see the notes after them.", "structure": {"cell": {"a": 7.188, "b": 5.031, "c": 5.207}, "sites": [["Cr", "8d", 0.1048, 0.2497, 0.0355], ["O", "4c", 0, 0.5524, 0.25], ["O", "8d", 0.152, 0.1083, 0.3952]], "relaxed_in": "r²SCAN+U (U = 1 eV on Cr)", "starting_structure": "a calculated one from the Alexandria database"}, "values": {"electron_mass_mₑ": 3.6, "electron_masses_by_direction_mₑ": {"along a": 2.0, "along b": 3.7, "along c": 18}, "electron_density_of_states_mass_mₑ": 8.5, "effective_density_of_conduction_states_at_300_K_per_cm3": 6.2e+20, "conduction_bottom_at": "near k = (0, 0.46, 0.19)", "distance_to_the_next_conduction_band_of_its_spin_eV": 0.0, "hole_mass_mₑ": 10, "hole_masses_by_direction_mₑ": {"along a": 8.5, "along b": 9.1, "along c": 16}, "hole_density_of_states_mass_mₑ": 14, "effective_density_of_valence_states_at_300_K_per_cm3": 1.3e+21, "valence_top_at": "zone-boundary point k = (0, 0.5, 0.5)", "distance_to_the_next_valence_band_of_its_spin_eV": 0.0}, "ground_state": {"method": "r²SCAN+U", "program": "dft", "energy_above_hull_meV_per_atom": 50, "magnetic_order": "antiferromagnetic"}, "notes_on_the_results": {"notes": ["Two bands of one spin meet at the valence top, to within 5 meV.", "The remaining notes are on the crystal's structure and ground state.", "The crystal lies 50 meV per atom above another structure of this formula, a measured one (COD 9015000) in space group R-3c."], "on_the_method": {"known_error": "We have no test on magnets or on bands as narrow as its electrons' and holes', whose masses depend strongly on the functional and the U, and whose real carriers often hop as small polarons."}}, "run_times": {"this_property": ["r²SCAN+U single point with band energies, 7 runs (20 atoms, 200 k-points, spin-polarised): from 16 s (bands at 2 k-points) to 78 s (bands at 320 k-points) on 16 vCPUs (AMD EPYC), summing to 5.3 min.", "BoltzTraP2, band interpolation and Boltzmann transport (20 atoms, 26 bands, 484 irreducible k-points): 37 s on 4 vCPUs (AMD EPYC).", "Together these used 88 vCPU-minutes."]}}